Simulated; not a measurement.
{"material": "amorphous Sb₃₉Ge₂₁Se₄₀", "family": "infrared chalcogenide glasses", "design": {"base": "Se", "second": "Sb", "second_percent": 39, "third": "Ge", "third_percent": 21, "fourth": null, "fourth_percent": 0}, "nominal_atomic_percent": {"Ge": 21.0, "Sb": 39.0, "Se": 40.0}, "method": "One cell of this glass, which learned potentials quenched from the melt and DFT then relaxed. One cell's values scatter about the glass's. The melts were cooled under a load, which was chosen to bring six trial glasses near their measured densities. So fast a quench leaves more disorder than a real glass has, and the composition may really crystallise or unmix. VASP then calculated the cells in r²SCAN+rVV10 at one k-point, without spin. A cell counts as relaxed if no force is over 0.15 eV/Å. A learned potential proposes how the ions follow a strain or a field, and directions in which it slides are pinned. That can leave one cell's modulus a fifth too high. The moduli are Voigt's averages, an upper bound. Neighbours are counted within 0.4 Å of the sum of their covalent radii but not across four-membered rings, and their means are over the atoms. The mean bond length averages each kind of bond's median. The formation energy is from the elements' crystals and molecules, whose runs had their own cutoff and k-meshes, with no correction. The electrons' responses are plain r²SCAN's. The spectrum is of independent electrons on a finer mesh, with the empty bands raised by HSE06's shift. Tauc's line is fitted where α is 100,000 to 400,000 per cm. The index is at 1550 nm, from that spectrum alone. The index leaves out the defects' absorption, below the Tauc gap or under 0.25 eV in r²SCAN. A nearly gapless cell's index can be a fifth from the others'.", "check_against_measurements": {"summary": "Against measurements on chalcogenide films and glasses, this method's mean error, and its root-mean-square error in a change, were: density 3% low and 4% (32 cases, and 1 with no value); Young's modulus 14% low and 20% (32 cases); index 7% high and 11% (18 cases); dielectric constant κ 4% high and 24% (8 cases, and 2 with no value); Tauc gap 22% low and 29% (27 cases). Over amorphous materials of all sorts, they were 1% high and 2% for 50 bond lengths, and 1% high and 13% for 53 coordination numbers. Between like materials the Tauc gap did no better than predicting no change. There were too few cases to judge dielectric constant κ. No formation energy or thermal conductivity was compared.", "properties": {"density": {"bar": "met", "least_change_taken_as_resolved": "10%"}, "Young's modulus": {"bar": "missed, with an error in a change of 20%, against a bar of 13% and 44% for predicting no change", "least_change_taken_as_resolved": "22%"}, "refractive index": {"bar": "missed, with an error in a change of 11%, against a bar of 3.5% and 22% for predicting no change", "least_change_taken_as_resolved": "13%"}, "mean bond length": {"bar": "missed, with an error in a change of 2.7% among films, against a bar of 2% and 22% for predicting no change", "least_change_taken_as_resolved": "4%"}, "mean coordination number": {"bar": "missed, with an error in a change of 13% (15% among films), against a bar of 10% and 69% for predicting no change", "least_change_taken_as_resolved": "17%"}}, "failed": {"Tauc gap, between like materials": "an error in a change of 29%, against a bar of 9% and 24% for predicting no change"}}, "doubts": ["Its gap in r²SCAN is under 0.25 eV on the spectrum's finer mesh, and defect levels often inflate such a cell's ε∞, which here is 15.1."], "atoms_in_the_cell": {"Ge": 21, "Sb": 38, "Se": 39}, "density_g_per_cm3": 5.328, "youngs_modulus_gpa": 32.352, "mean_coordination": 2.878, "mean_bond_length_angstrom": 2.619, "formation_energy_ev_per_atom": -0.075, "static_dielectric_constant": 21.261, "refractive_index": 4.28, "tauc_gap_ev": 0.649, "bulk_modulus_gpa": 23.162, "shear_modulus_gpa": 12.765, "electronic_dielectric_constant": 15.112, "hse06_gap_between_levels_at_gamma_ev": 0.804, "failures": [], "structure_from_the_learned_potential": {"cubic_cell_side_angstrom": 14.182, "positions_angstrom": {"Ge": [[6.974, 3.261, 13.362], [12.353, 1.698, 5.618], [6.745, 4.882, 2.519], [4.563, 13.503, 10.224], [3.036, 1.386, 1.199], [13.381, 4.065, 12.975], [3.561, 11.117, 2.77], [11.185, 9.362, 6.931], [9.723, 9.405, 0.79], [1.045, 2.397, 12.713], [7.012, 1.447, 0.858], [11.064, 3.108, 13.188], [6.036, 0.243, 6.281], [10.394, 7.264, 12.409], [8.978, 3.516, 11.9], [11.35, 6.26, 0.365], [12.604, 4.753, 9.325], [13.015, 5.589, 5.755], [10.589, 2.411, 8.695], [4.241, 1.455, 8.931], [3.065, 3.958, 12.967]], "Sb": [[2.239, 11.914, 6.209], [10.976, 13.447, 10.877], [5.528, 7.464, 10.939], [8.663, 6.899, 5.619], [9.164, 13.989, 0.448], [1.403, 9.173, 5.8], [13.783, 10.222, 3.783], [4.934, 0.046, 13.982], [1.413, 12.577, 3.495], [6.73, 0.047, 11.648], [4.354, 7.869, 0.151], [0.952, 0.703, 10.641], [12.117, 9.898, 11.876], [2.766, 7.223, 10.156], [4.362, 7.288, 7.181], [3.491, 10.32, 13.064], [1.169, 3.255, 4.27], [6.02, 3.487, 8.523], [2.438, 8.739, 2.193], [1.882, 9.956, 10.238], [4.202, 11.139, 8.921], [12.586, 3.15, 2.28], [4.017, 3.276, 4.923], [13.832, 5.474, 1.017], [8.923, 10.07, 9.725], [5.779, 10.292, 11.186], [12.146, 11.945, 5.481], [0.862, 10.522, 0.499], [13.997, 9.679, 8.158], [2.212, 6.518, 12.915], [7.03, 10.456, 7.479], [5.258, 11.555, 0.764], [8.679, 12.177, 12.396], [10.123, 12.337, 2.805], [6.326, 13.397, 3.831], [11.229, 3.913, 4.699], [13.981, 12.506, 7.658], [4.379, 5.798, 3.381]], "Se": [[0.787, 1.065, 0.53], [3.715, 0.63, 6.741], [10.569, 4.692, 8.017], [7.118, 2.417, 6.463], [8.764, 13.179, 4.786], [13.196, 5.852, 11.345], [14.164, 5.706, 7.86], [8.678, 1.938, 10.078], [7.237, 2.521, 2.968], [5.054, 3.044, 11.898], [8.4, 8.343, 13.403], [10.258, 4.072, 1.086], [8.574, 6.346, 3.074], [12.582, 2.449, 10.018], [11.533, 7.454, 5.314], [3.859, 4.686, 7.32], [0.371, 2.108, 6.48], [5.773, 7.418, 5.005], [12.58, 14.177, 3.972], [3.442, 0.768, 3.403], [2.812, 13.484, 11.897], [2.305, 2.671, 9.547], [8.29, 10.572, 2.219], [8.914, 9.537, 5.569], [9.042, 5.718, 11.056], [5.205, 11.121, 4.571], [3.508, 3.722, 1.149], [11.211, 7.992, 1.975], [14.018, 8.671, 13.198], [10.514, 11.897, 8.806], [0.815, 5.87, 4.479], [11.199, 11.04, 14.054], [10.29, 8.058, 8.775], [6.92, 5.381, 0.182], [10.775, 0.693, 7.121], [6.583, 7.284, 8.495], [11.424, 0.826, 13.753], [7.153, 13.146, 7.969], [13.2, 12.333, 11.668]]}}, "structure_relaxed_by_dft": {"cubic_cell_side_angstrom": 14.223, "positions_angstrom": {"Ge": [[7.064, 3.183, 13.449], [12.328, 1.681, 5.573], [6.806, 4.884, 2.552], [4.783, 13.537, 10.042], [3.059, 1.382, 1.24], [13.475, 4.105, 12.842], [3.497, 11.155, 2.754], [11.134, 9.859, 7.408], [9.837, 9.359, 0.876], [1.098, 2.412, 12.761], [7.038, 1.364, 0.935], [11.23, 3.029, 12.934], [5.931, 0.35, 6.405], [10.512, 7.159, 12.217], [9.019, 3.458, 11.874], [11.338, 6.11, 0.238], [12.752, 4.771, 9.218], [12.987, 5.589, 5.605], [10.606, 2.475, 8.671], [4.216, 1.551, 9.013], [3.127, 3.971, 12.993]], "Sb": [[2.247, 12.02, 6.111], [10.972, 13.67, 11.111], [5.65, 7.667, 11.397], [9.105, 6.793, 5.692], [9.362, 0.06, 0.799], [1.413, 9.272, 5.721], [13.754, 10.32, 3.767], [4.941, 0.02, 14.101], [1.314, 12.664, 3.433], [6.719, 0.073, 11.77], [4.466, 7.935, 0.023], [0.998, 0.638, 10.794], [11.97, 10.002, 12.187], [3.013, 7.274, 10.28], [4.346, 7.389, 7.132], [3.412, 10.435, 13.147], [1.165, 3.241, 4.195], [5.968, 3.623, 8.509], [2.386, 8.769, 2.165], [1.842, 9.944, 10.336], [4.116, 11.091, 8.943], [12.613, 2.985, 2.167], [4.005, 3.348, 4.923], [13.838, 5.365, 0.931], [8.848, 10.098, 9.97], [5.776, 10.477, 11.256], [12.152, 11.979, 5.538], [0.826, 10.53, 0.542], [14.079, 9.75, 8.154], [2.262, 6.553, 12.98], [7.03, 9.851, 7.64], [5.296, 11.579, 0.799], [8.732, 12.463, 12.851], [9.816, 12.227, 2.933], [6.25, 13.395, 3.98], [11.249, 3.855, 4.547], [14.073, 12.6, 7.617], [4.375, 5.822, 3.269]], "Se": [[0.821, 1.088, 0.56], [3.609, 0.773, 6.827], [10.628, 4.776, 8.06], [7.002, 2.579, 6.413], [8.557, 12.911, 5.063], [13.506, 5.878, 11.185], [0.021, 5.666, 7.672], [8.686, 1.923, 10.023], [7.258, 2.535, 3.009], [5.148, 3.167, 11.92], [8.658, 8.46, 13.299], [10.345, 3.8, 0.904], [8.64, 6.363, 3.123], [12.68, 2.473, 9.867], [11.652, 7.566, 5.427], [3.784, 4.777, 7.31], [0.318, 2.122, 6.416], [5.603, 7.472, 4.865], [12.403, 14.19, 3.925], [3.465, 0.832, 3.469], [2.929, 13.53, 11.91], [2.248, 2.691, 9.676], [8.236, 10.222, 2.373], [8.91, 9.425, 5.804], [8.87, 5.657, 11.088], [5.152, 11.093, 4.565], [3.61, 3.69, 1.116], [11.367, 7.844, 1.871], [14.087, 8.762, 13.092], [10.176, 11.884, 8.632], [0.78, 5.876, 4.368], [11.336, 11.148, 0.23], [10.441, 8.208, 9.143], [7.119, 5.34, 0.223], [10.721, 0.75, 7.089], [6.661, 7.327, 8.354], [12.012, 0.806, 13.174], [6.845, 13.435, 8.256], [13.129, 12.205, 11.445]]}}, "run_times": ["melt and quench on a learned NEP in LAMMPS, and an anneal on PET-MAD-S 1.6, 6 runs (98 to 102 atoms): 1,108 to 1,361 s each on 4 vCPUs (AMD EPYC).", "r²SCAN+rVV10 relaxation in VASP, 6 runs (98 to 102 atoms): 443 to 3,405 s each on 16 vCPUs (AMD EPYC, Intel Xeon).", "r²SCAN response to a field in VASP, 4 runs (98 to 102 atoms): 1,891 to 5,380 s each on 16 vCPUs (AMD EPYC).", "r²SCAN+rVV10 force constants in VASP, 4 runs (98 to 102 atoms): 525 to 685 s each on 16 vCPUs (AMD EPYC, Intel Xeon).", "r²SCAN+rVV10 elastic constants in VASP, 6 runs (98 to 102 atoms): 970 to 2,242 s each on 16 vCPUs (AMD EPYC, Intel Xeon).", "HSE06 levels in VASP, 4 runs (98 to 102 atoms): 185 to 273 s each on 16 vCPUs (AMD EPYC, Intel Xeon).", "r²SCAN optical spectrum in VASP, 4 runs (98 to 102 atoms): 380 to 731 s each on 16 vCPUs (AMD EPYC, Intel Xeon)."]}